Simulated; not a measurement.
{"formula": "Sr2SnSbSe5", "space_group": "Cmc2_1", "property": "relaxed structure and formation energy", "method": {"name": "r²SCAN+rVV10", "program": "dft"}, "notes": ["The values with spin–orbit coupling rest on a further run, with no atom moved. All the others leave it out.", "The hull is built from a list of measured and predicted phases of these elements, in the same method. Most of those were relaxed by a learned potential and then loosely by DFT, which in a few left the potential's cell as it was.", "The states at the Fermi level are averaged over about 0.1 eV.", "A label such as Sr1 counts that element's sites, in the structure's order.", "Our list of phases has no other structure of this formula, so none was compared."], "structure": {"cell": {"a": 4.507, "b": 18.331, "c": 12.333}, "sites": [["Sr", "4a", 0, 0.1129, 0], ["Sr", "4a", 0, 0.126, 0.3761], ["Sn", "4a", 0, 0.4399, 0.232], ["Sb", "4a", 0, 0.2193, 0.6588], ["Se", "4a", 0, 0.0421, 0.6302], ["Se", "4a", 0, 0.2824, 0.0167], ["Se", "4a", 0, 0.3108, 0.3273], ["Se", "4a", 0, 0.3606, 0.6846], ["Se", "4a", 0, 0.4958, 0.9166]], "relaxed_in": "r²SCAN+rVV10", "before_relaxation": {"source": "a calculated one from the Alexandria database", "space_group": "Cmc2_1", "cell": {"a": 4.412, "b": 18.591, "c": 12.827}, "sites": [["Sr", "4a", 0, 0.1101, 0], ["Sr", "4a", 0, 0.1296, 0.3715], ["Sn", "4a", 0, 0.4432, 0.2279], ["Sb", "4a", 0, 0.2191, 0.6556], ["Se", "4a", 0, 0.0494, 0.6084], ["Se", "4a", 0, 0.2777, 0.0106], ["Se", "4a", 0, 0.3104, 0.3172], ["Se", "4a", 0, 0.3621, 0.6824], ["Se", "4a", 0, 0.4948, 0.9133]]}}, "values": {"formation_energy_eV_per_atom": -1.205, "energy_above_hull_meV_per_atom": 69, "cohesive_energy_eV_per_atom": 3.83, "band_gap_eV": 0.0, "states_at_fermi_level_per_eV_per_atom": 0.17, "unenhanced_sommerfeld_coefficient_mJ_per_K2_per_mol_of_atoms": 0.41, "density_g_per_cm3": 5.28, "volume_Å3_per_atom": 28.3, "magnetic_order": "none", "formation_energy_with_spin_orbit_eV_per_atom": -1.201, "band_gap_with_spin_orbit_eV": 0.0, "states_at_fermi_level_with_spin_orbit_per_eV_per_atom": 0.18, "dimensions_of_bonding": 3, "is_polar": true, "nearest_neighbours_Å": {"Sn–Se": 2.56, "Sb–Se": 2.61, "Sr–Se": 3.11}, "neighbours": {"Sr1": "8 Se at 3.11 to 3.40 Å", "Sr2": "8 Se at 3.21 to 3.49 Å", "Sn": "4 Se (1 at 2.56, 2 at 2.60 and 1 at 2.64 Å) [SnSe₄ tetrahedron, angles 91 to 120°]", "Sb": "6 Se at 2.61 to 3.27 Å [SbSe₆ octahedron, uneven bonds, angles 81 to 104°]", "Se1": "2 Sn at 2.60 Å (120° apart), 2 Sr at 3.26 and 3.49 Å and 1 Sb at 3.27 Å", "Se2": "2 Sb at 2.85 Å and 3 Sr (1 at 3.11 and 2 at 3.30 Å)", "Se3": "1 Sn at 2.64 Å, 2 Sb at 3.11 Å and 3 Sr (2 at 3.40 and 1 at 3.44 Å)", "Se4": "1 Sb at 2.61 Å and 4 Sr (2 at 3.24 and 2 at 3.27 Å)", "Se5": "1 Sn at 2.56 Å and 4 Sr (2 at 3.21 and 2 at 3.28 Å)"}, "shortest_distances_of_other_pairs_Å": {"Sn–Sb": 3.8, "Sr–Sb": 3.88}, "lowest_mixture_of_other_formulas": [{"formula": "Sr3Sb4Se9", "space_group": "Pna2_1", "share_of_atoms": 0.444, "formation_energy_eV_per_atom": -1.088, "structure_is_by_analogy": true}, {"formula": "SrSe", "space_group": "Fm-3m", "share_of_atoms": 0.278, "formation_energy_eV_per_atom": -2.388, "structure_is_from": "the Materials Project"}, {"formula": "SnSe2", "space_group": "P-3m1", "share_of_atoms": 0.167, "formation_energy_eV_per_atom": -0.443, "structure_is_from": "the Materials Project"}, {"formula": "SnSe", "space_group": "Pnma", "share_of_atoms": 0.111, "formation_energy_eV_per_atom": -0.478, "structure_is_from": "the Materials Project"}], "energy_above_that_mixture_meV_per_atom": 69}, "notes_on_the_results": {"notes": ["DFT reaches this structure both by itself and after a learned potential has taken the relaxation's first steps. No distortion of lower symmetry was looked for, except any that an order of spins or orbitals brings, so the crystal may be unstable against one.", "Through its 8 Se, Sr1 shares faces with 3 Sr, edges with 3 Sr, 2 Sn and 3 Sb, and corners with 4 Sr, 2 Sn and 3 Sb. Through its 8 Se, Sr2 shares faces with 3 Sr and 1 Sb, edges with 3 Sr and 2 Sb, and corners with 4 Sr, 5 Sn and 2 Sb. Through its 4 Se, Sn shares edges with 2 Sr and 2 Sb, and corners with 7 Sr and 2 Sn (Sn–Se–Sn 120°). Through its 6 Se, Sb shares a face with 1 Sr, edges with 5 Sr, 2 Sn and 2 Sb, and corners with 5 Sr.", "The formation energy is relative to fcc Sr (ferromagnetic in r²SCAN+rVV10, unlike the real metal; the moments lower that metal by about 8 meV per Sr atom), grey Sn, rhombohedral Sb and trigonal Se.", "No moments survive from a start with parallel spins.", "Its electrons could fill whole bands, but these overlap the next by at least 1.82 eV."], "on_the_method": {"known_error": "On compounds with a large volume per atom in our tests, it missed measured formation enthalpies by 0.06 eV per atom and volumes by 1.7% on average. Its competing phases and elements may have used any of our builds. Put on one zero, their energies agreed within 0.13 meV per atom in nine of ten, but about one magnetic run in fifty ended in another state."}}, "run_times": {"relaxation_and_ground_state": ["The learned potential PET-MAD, first guess at the structure, which DFT may not use (18 atoms): 16 s on 4 vCPUs (AMD EPYC).", "r²SCAN+rVV10 single point, 2 runs (18 atoms, 20 k-points, spin-polarised): 61 to 66 s each on 4 vCPUs (Intel Xeon).", "r²SCAN+rVV10 single point, 3 runs (18 atoms): from 18 s (81 k-points, light settings) to 88 s (180 k-points) on 16 vCPUs, summing to 2.2 min.", "r²SCAN+rVV10 relaxation, 4 runs (18 atoms): from 52 s to 1.8 min (both of those: 48 k-points, spin-polarised, 7 steps) on 16 vCPUs (Intel Xeon), summing to 5.3 min.", "r²SCAN+rVV10 single point with band energies (18 atoms, 120 k-points, bands at 118 k-points): 2.0 min on 16 vCPUs (Intel Xeon).", "r²SCAN+rVV10 single point with density of states (18 atoms, 60 k-points, 480-point k-mesh for the density of states): 99 s on 16 vCPUs (Intel Xeon).", "r²SCAN+rVV10+SOC single point with density of states (18 atoms, 60 k-points, 480-point k-mesh for the density of states): 3.5 min on 16 vCPUs (Intel Xeon).", "Together these used 4.1 vCPU-hours."]}}